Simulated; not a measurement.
{"formula": "La2IrPt", "space_group": "P2_1/m", "property": "optical response and colour of a metal", "method": {"name": "r²SCAN", "program": "dft", "known_error": "In our tests on 21 metals, its reflectance near 633 nm missed the measured one by 4 percentage points in the median, but by 19 to 28 in copper, TiN and AuAl₂, and in an earlier test by 38 in VN."}, "notes": ["The spectrum is that of independent particles, without local fields or spin–orbit coupling. The free electrons' damping isn't calculated, but taken as 0.1 eV. The transitions between bands are smeared by 0.1 eV, and their lifetimes, which would smooth peaks and dips, are left out.", "A reflectance is a flat surface's at normal incidence, and the colour is that of its mirror reflection in daylight. They and ε are means over polarisations. The film is free-standing and has that mean ε, and the sunlight is AM1.5G. The sphere is far smaller than the wavelength, and a value for a range is a mean over photon energy.", "r²SCAN misplaces the f levels of La, so the transitions from or to them are unreliable.", "The lowest plasmon is taken as the first energy at which ε₁ rises through zero with an ε₂ under 2, or under 5 if that zero is sharp. The strongest peak of energy loss can lie far higher. Over 8 eV ε₁ often grazes zero, so the plasmon can be many eV wide, and another zero could have counted. Its energy hasn't been tested against measurement."], "values": {"unscreened_plasma_energy_of_free_electrons_eV": 4.5, "least_unscreened_plasma_energy_over_polarisations_eV": 4.07, "polarisation_of_plasmon_and_onset": "in the direction in which the crystal conducts best", "lowest_plasmon_eV": 11.96, "interband_onset_eV": null, "reflectance_percent": {"450 nm": 57, "550 nm": 56, "633 nm": 54, "650 nm": 54}, "permittivity_at_633_nm": {"ε1": 8.9, "ε2": 25}, "interband_ε2": {"0.5 eV": 19, "0.75 eV": 12, "1 eV": 11, "1.25 eV": 14, "1.5 eV": 20, "2 eV": 25, "3 eV": 16, "5 eV": 9.2}, "colour_CIELAB": {"L*": 79, "a*": -1, "b*": -1, "C*": 2}, "sunlight_absorbed_by_an_opaque_piece_percent": 46, "daylight_through_a_10_nm_film_percent": 17, "width_of_hyperbolic_range_eV": 0.0, "absorption_of_a_small_sphere_in_water_um2_per_um3": {"400 to 700 nm": 11, "700 to 1350 nm": 5.3}, "mean_interband_ε2_from_800_to_2500_nm": 14}, "structure": {"cell": {"a": 6.008, "b": 4.33, "c": 8.052, "beta": 109.8}, "sites": [["La", "2e", 0.2222, 0.25, 0.4377], ["La", "2e", 0.2255, 0.25, 0.9243], ["Ir", "2e", 0.682, 0.25, 0.2926], ["Pt", "2e", 0.6773, 0.25, 0.7947]], "relaxed_in": "r²SCAN", "starting_structure": "a calculated one from the Open Quantum Materials Database"}, "ground_state": {"method": "r²SCAN", "program": "dft", "energy_above_hull_meV_per_atom": 10, "magnetic_order": "none"}, "notes_on_the_results": {"notes": ["The free electrons' plasma energy is 4.50 eV (4.7 along c, 4.7 along b and 4.1 perpendicular to the bc plane). The plasmon is given for light polarised in the direction in which the crystal conducts best. That polarisation's ε₁ first rises through zero at 1.06 eV, but with an ε₂ of 8.9 that is too damped to count as a plasmon. The lowest zero that is sharp, or has little loss, is the plasmon at 11.96 eV.", "Up to 8 eV, the mean ε₂ of the transitions between bands has a local peak of 26 at 2.2 eV. For light polarised in the direction in which the crystal conducts best, the ε₂ of the transitions between bands is already over 1 at 0.3 eV, the lowest energy that is looked at, so no onset is given. A clear window, in which it stays under 1 just above the plasmon, is looked for only where the plasmon lies under 5 eV.", "At 633 nm, by axis, ε is 0.51 + 31i along b, 13 + 23i at 3° from a and 13 + 21i nearly perpendicular to the ab plane. Depending on the polarisation, the reflectance runs from 50 to 60%, a contrast of 11 points by the unrounded values.", "Between 0.5 and 5 eV, a small sphere of it in water absorbs with its most prominent peak at 1.02 eV, where its cross-section for each volume is 8.5 μm² per μm³ and ε is −2.1 + 9.2i for the polarisation that absorbs most. By 5 eV that cross-section has risen further, to 58. The sphere's plasmon needs ε₁ near −3.5 and a small ε₂.", "From 2.02 eV to 2.64 eV, ε₁ is negative for one polarisation and positive for another, and that is the widest of several such stretches. But to count as hyperbolic it has to be larger in size than ε₂ in both, and no such range is 0.05 eV wide. Within that stretch it comes nearest at 2.47 eV, where ε is −4.0 + 23i along b and 4.4 + 25i at 6° from c.", "The remaining notes are on the crystal's structure and ground state.", "The crystal lies 10 meV per atom above another structure of this formula, one built by analogy with a form of IrPtSn₂, in space group P-3m1."]}, "run_times": {"this_property": ["r²SCAN single point with independent-particle optics (8 atoms, 300 k-points, 150-point k-mesh for the optics, 182 bands, k·p interpolation between the k-points): 4.8 min on 4 vCPUs (Intel Xeon)."]}}